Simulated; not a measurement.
{"formula": "K2V3O8", "space_group": "P4bm", "property": "band gap and magnetic moments under pressure", "method": {"name": "r²SCAN+U (U = 1 eV on V), from cells of slightly less and more volume with the shape and atoms relaxed, at 0 K", "program": "dft", "known_error": "In our tests of r²SCAN on nine mostly stiff crystals without moments, the gap's dE/d ln V was on average 1.0 eV from the measured one and its dE/dP 7 meV per GPa, though a soft crystal's error per GPa can be many times that, and those tests say nothing of a magnet's slopes."}, "notes": ["The remaining notes are on the crystal's structure and ground state.", "r²SCAN+U can choose the wrong magnetic order, or give one to a crystal that really has none.", "A U can give moments to a compound with one d electron that really has none, as it does the metal SrVO₃, and VO₂, whose ions really pair."], "caution": "Some of these results are doubtful; see the notes after them.", "structure": {"cell": {"a": 8.872, "c": 5.282}, "sites": [["K", "4c", 0.1691, 0.6691, 0], ["V", "2a", 0, 0, 0.461], ["V", "4c", 0.3659, 0.8659, 0.4685], ["O", "2a", 0, 0, 0.7639], ["O", "2b", 0.5, 0, 0.3465], ["O", "4c", 0.3693, 0.8693, 0.7777], ["O", "8d", 0.0866, 0.1921, 0.3533]], "relaxed_in": "r²SCAN+U (U = 1 eV on V)", "starting_structure": "a calculated one from the Materials Project"}, "values": {"gap_slope_with_pressure_meV_per_GPa": -31.0, "gap_slope_with_log_volume_eV": 0.93, "least_direct_gap_slope_with_log_volume_eV": 0.96, "log_moment_slope_with_log_volume": 0.08, "hydrostatic_bulk_modulus_GPa": 30.1}, "ground_state": {"method": "r²SCAN+U", "program": "dft", "energy_above_hull_meV_per_atom": 0, "band_gap_eV": 1.68, "magnetic_order": "ferromagnetic", "kind_of_order_is_decided_in_this_method": false}, "notes_on_the_results": {"notes": ["With 2% less and more volume (steps of 0.02 in ln V), and the shape and atoms relaxed, in the same magnetic order, the pressure changes by +0.62 and −0.58 GPa, which is a bulk modulus of 30.1 GPa. Each 1% of volume changes a by 0.06% and c by 0.88%.", "The r²SCAN+U gap changes by −20 meV when squeezed and by +17 meV when stretched, so dE/d ln V is 0.93 eV and dE/dP is −31.0 meV per GPa.", "The least direct gap changes by −20 meV when squeezed and by +18 meV when stretched, so its dE/d ln V is 0.96 eV and its dE/dP is −31.8 meV per GPa.", "The integral of the spin density's size, which is 0.11 μB per atom, changes by −0.18% when squeezed and by +0.15% when stretched, so d ln m/d ln V is 0.08. The net moment doesn't change.", "A slope of under 1 eV in the volume is within the method's error, so even its sign is unsure.", "The remaining notes are on the crystal's structure and ground state.", "The magnetic order is undecided, since the lowest states are too close to rank with confidence."]}, "run_times": {"this_property": ["r²SCAN+U relaxation in a fixed cell, 5 runs (26 atoms, 90 k-points, spin-polarised): from 40 s (2 steps) to 89 s (6 steps) on 16 vCPUs (AMD EPYC), summing to 5.0 min.", "r²SCAN+U single point with band energies, 3 runs (26 atoms, 90 k-points, bands at 33 k-points, spin-polarised): 34 to 38 s each on 16 vCPUs (AMD EPYC), summing to 1.8 min.", "Together these used 1.8 vCPU-hours."]}}